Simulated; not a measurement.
{"formula": "RbAuI2", "space_group": "R-3m", "property": "Bader charges", "method": {"name": "r²SCAN+rVV10, with Bader's analysis of the density", "program": "our DFT code", "known_error": "In our tests on over 100 crystals, our DFT code's and VASP's mean charges of an element differed by 0.01 e in the median, and by about 0.3 e at most, in perchlorates, where our DFT code's match a calculation with all the electrons."}, "notes": ["A Bader charge is not an oxidation state: in a salt it's usually smaller, and in an alloy it also counts how the atoms share the space.", "Our own script averages the atoms' charges, and gives any maximum of the density on a bond between two like atoms of a non-metal or metalloid to those atoms.", "The values leave out spin–orbit coupling.", "The remaining notes are on the crystal's structure and ground state.", "In our tests on compounds of Rh, Ir, Pd, Pt or Au with oxygen or a halogen, the gap in r²SCAN+rVV10 was typically 30 to 50% narrower than HSE06's, which may itself be too wide.", "With spin–orbit coupling a gap in r²SCAN+rVV10 is usually too narrow, so it needn't be nearer the real one than the gap without."], "structure": {"cell": {"a": 5.75, "c": 24.418}, "sites": [["Rb", "3a", 0, 0, 0], ["Au", "3b", 0, 0, 0.5], ["I", "6c", 0, 0, 0.3955]], "relaxed_in": "r²SCAN+rVV10", "starting_structure": "a calculated one from the Alexandria database"}, "values": {"mean_charges_e": {"Rb": 0.84, "Au": -0.01, "I": -0.41}, "mean_basin_volumes_Å3": {"Rb": 30.4, "Au": 37.5, "I": 53.1}}, "ground_state": {"method": "r²SCAN+rVV10", "program": "our DFT code", "energy_above_hull_meV_per_atom": 169, "magnetic_order": "none"}, "notes_on_the_results": {"notes": ["The basins leave out 25% of the cell, where the density is under 0.001 electrons per bohr³.", "The remaining notes are on the crystal's structure and ground state.", "Another structure of this formula, one from our own calculations in space group I4/mcm, lies 127 meV per atom below the crystal."]}, "run_times": {"this_property": ["Our DFT code, r²SCAN+rVV10 single point with Bader charges (4 atoms, 196 k-points): 19 s on 4 vCPUs (Intel Xeon)."]}}